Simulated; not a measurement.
{"formula": "Ho(SeO3)F", "space_group": "P2_1/c", "property": "elastic stiffness", "method": {"name": "r²SCAN, from the stresses under strains of about 1% with the atoms relaxed, at 0 K", "program": "our DFT code", "known_error": "In our tests of r²SCAN on semiconductors and insulators without moments, the bulk modulus was typically 6% from the measured one (167 crystals), and the shear modulus 4%, mostly too high (57)."}, "notes": ["The constants are the independent ones, in Voigt's notation, with x along a and y in the plane of a and b.", "The first three moduli are a polycrystal's, as Hill's means of Reuss's and Voigt's bounds, and they give the sound speeds and the Debye temperature. The hydrostatic bulk modulus is a single crystal's, in the limit of zero pressure. The minimum conductivity is Cahill's estimate of what vibrations alone would carry in the same solid fully disordered, at high temperature, and isn't the crystal's.", "An elastically stable crystal can still have unstable vibrations.", "With 4f held in the core, any softening from those electrons' order or their response to a strain is left out. In our tests on 19 such crystals of trivalent lanthanides, eight of them elements, the bulk modulus was typically 4% from the measured one.", "The remaining notes are on the crystal's structure and ground state.", "Ho is calculated as trivalent, with its 4f electrons held in the core, so their moment and levels are left out. Its PAW file is pslibrary's, regenerated with an added f projector that was set by agreement with VASP.", "The gap in r²SCAN is usually too narrow, but the 4f levels that are left out, above all Pr's and Tb's, can really lie inside a wide gap, and make the real one narrower still."], "caution": "The crystal's structure or ground state is in some doubt; see the notes after the results.", "values": {"bulk_modulus_GPa": 74.0, "shear_modulus_GPa": 48.6, "young_modulus_GPa": 120, "poisson_ratio": 0.23, "elastically_stable": true, "elastic_constants_GPa": {"C11": 226, "C12": 36.0, "C13": 32.7, "C22": 129, "C23": 34.6, "C33": 141, "C44": 45.5, "C55": 34.9, "C66": 44.9, "C15": -7.8, "C25": -13.4, "C35": -12.6, "C46": -4.6}, "density_g_per_cm3": 6.5, "hydrostatic_bulk_modulus_GPa": 70.0, "bulk_modulus_bounds_GPa": [70.0, 78.0], "shear_modulus_bounds_GPa": [46.1, 51.2], "universal_anisotropy_index": 0.67, "bulk_over_shear_modulus": 1.52, "young_moduli_along_x_y_z_GPa": [212, 114, 127], "linear_compressibilities_along_x_y_z_per_TPa": [2.86, 6.01, 5.4], "longitudinal_sound_speed_km_per_s": 4.62, "transverse_sound_speed_km_per_s": 2.73, "mean_sound_speed_km_per_s": 3.03, "debye_temperature_K": 381, "minimum_lattice_thermal_conductivity_W_per_m_K": 1.0}, "structure": {"cell": {"a": 6.551, "b": 6.869, "c": 7.139, "beta": 98.76}, "sites": [["Ho", "4e", 0.1386, 0.141, 0.3241], ["Se", "4e", 0.353, 0.6183, 0.2898], ["O", "4e", 0.1755, 0.0322, 0.649], ["O", "4e", 0.178, 0.6943, 0.7803], ["O", "4e", 0.4854, 0.1849, 0.3606], ["F", "4e", 0.1649, 0.1169, 0.0247]], "relaxed_in": "r²SCAN", "starting_structure": "a calculated one from the Materials Project"}, "ground_state": {"method": "r²SCAN", "program": "our DFT code", "energy_above_hull_meV_per_atom": 0, "magnetic_order_without_4f_moments": "none"}, "notes_on_the_results": {"notes": ["The remaining notes are on the crystal's structure and ground state.", "Learned potentials relaxed some other structures of this formula and put them higher, and DFT didn't calculate them, so one may still be lower."]}, "run_times": {"this_property": ["Our DFT code, r²SCAN relaxation in a fixed cell for the elastic constants, 9 runs (24 atoms, 60 k-points): from 15 s to 38 s (both of those: 6 steps) on 16 vCPUs (AMD EPYC), summing to 3.8 min."]}}